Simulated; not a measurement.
{"formula": "Ag5GaAl6", "space_group": "C2/m", "property": "orbital make-up of the electronic states", "method": {"name": "r²SCAN, with Löwdin's projections of the states", "program": "our DFT code", "known_error": "In our tests on 61 crystals, our DFT code and VASP agreed within 0.05 eV on a centre and 1 point on a share nine times in ten, but another choice of orbitals often changes a share by 10 to 60% of itself, and typically moves a centre by 0.1 eV, or by 0.3 for an early metal's d and 0.7 for a metal's p."}, "notes": ["Our DFT code projects the states on free atoms' orbitals, made orthogonal by Löwdin's method, and our own script averages over energy, so counts and shares are approximate.", "A shell's centre is the mean energy of the middle 80% of its filled states, over all its element's atoms, and its marks are the means around their 10% and 90% points. Its count includes its share of the bonds, so a formally empty shell has one too.", "Energies are from the Fermi level, and states are counted down to −12 eV, or −17 for Ga 4s, Ga 4p and Al 3p. A shell may have gaps between its marks, so its centre is a mean and needn't be a level. Weight in a distant band can pull a mark far out, and the centre too.", "Densities of states are of both spins, and are converged to about 5%, except beside narrow peaks and in dips. Those at the Fermi level are averaged over about 0.1 eV, so beside a steep edge they take in its tail.", "The rest of the states lies in shells that aren't named, such as most elements' outer s, or in no orbital, as between the atoms. Most metals' empty p shells aren't projected on, so their neighbours' counts and shares take in part of that weight."], "values": {"filled_shells": {"Ag 4d": {"electrons_per_atom": 9.7, "centre_eV": -5.8, "lower_mark_eV": -6.9, "upper_mark_eV": -4.4}, "Ga 4s": {"electrons_per_atom": 1.2, "centre_eV": -6.17, "lower_mark_eV": -10.0, "upper_mark_eV": -1.1}, "Ga 4p": {"electrons_per_atom": 2.2, "centre_eV": -4.35, "lower_mark_eV": -8.4, "upper_mark_eV": -0.9}, "Al 3p": {"electrons_per_atom": 2.3, "centre_eV": -4.17, "lower_mark_eV": -8.4, "upper_mark_eV": -0.8}}, "states_at_the_fermi_level_per_eV_per_atom": 0.28, "mean_states_per_eV_per_atom_in_ranges_from_the_fermi_level": {"−1.5 to 0 eV": 0.32, "−0.3 to 0 eV": 0.28, "0 to 0.3 eV": 0.31, "0 to 1.5 eV": 0.31}, "shares_at_the_fermi_level_percent": {"Al 3p": 46, "Ag 4d": 9, "Ga 4p": 8, "Ga 4s": 2, "the rest": 36}, "states_at_the_fermi_level_per_eV_per_atom_of_its_element": {"Ag 4d": 0.057, "Ga 4s": 0.055, "Ga 4p": 0.27, "Al 3p": 0.25}}, "structure": {"cell": {"a": 5.137, "b": 8.825, "c": 8.923, "beta": 101.29}, "sites": [["Ag", "2a", 0, 0, 0], ["Ag", "4g", 0, 0.3332, 0], ["Ag", "4h", 0, 0.1668, 0.5], ["Ga", "2d", 0, 0.5, 0.5], ["Al", "4i", 0.2459, 0, 0.7503], ["Al", "8j", 0.2487, 0.1678, 0.2497]], "relaxed_in": "r²SCAN", "starting_structure": "a calculated one from the Alexandria database"}, "ground_state": {"method": "r²SCAN", "program": "our DFT code", "energy_above_hull_meV_per_atom": 42, "magnetic_order": "none"}, "notes_on_the_results": {"notes": ["Within 1.5 eV of the Fermi level the density of states, per eV and atom and averaged over about 0.1 eV, is highest (0.36) at −0.95 eV. Within 1.5 eV of the Fermi level it is lowest (0.27) at −0.15 eV."]}, "run_times": {"this_property": ["Our DFT code, r²SCAN single point with density of states (12 atoms, 256 k-points, 1,800-point k-mesh for the density of states): 33 s on 16 vCPUs (AMD EPYC)."]}}